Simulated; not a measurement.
{"formula": "Sr8AuSb5", "space_group": "I-4", "property": "relaxed structure and formation energy", "method": {"name": "r²SCAN+rVV10", "program": "dft"}, "notes": ["A learned potential took the relaxation's first steps, and DFT finished it. No distortion of lower symmetry was looked for, except any that an order of spins or orbitals brings, so the crystal may be unstable against one.", "The values with spin–orbit coupling rest on a further run, with no atom moved. All the others leave it out.", "The hull is built from a list of measured and predicted phases of these elements, in the same method. Most of those were relaxed by a learned potential and then loosely by DFT, which in a few left the potential's cell as it was.", "In our tests the cohesive energies of 22 transition metals missed by 0.4 eV per atom on average, and a compound carries its elements' errors in proportion.", "A label such as Sr1 counts that element's sites, in the structure's order.", "The formation energy is relative to fcc Sr (ferromagnetic in r²SCAN+rVV10, unlike the real metal; the moments lower that metal by about 8 meV per Sr atom), fcc Au and rhombohedral Sb.", "Our list of phases has no other structure of this formula, so none was compared.", "Without spin–orbit coupling, a narrow gap in r²SCAN+rVV10 of a compound of Sb, Te, Hg or Tl can be too wide as well as too narrow.", "With spin–orbit coupling a gap in r²SCAN+rVV10 is usually too narrow, so it needn't be nearer the real one than the gap without."], "structure": {"cell": {"a": 9.911, "c": 9.913}, "sites": [["Sr", "8g", 0.0721, 0.328, 0.9507], ["Sr", "8g", 0.0756, 0.1824, 0.3136], ["Au", "2a", 0, 0, 0], ["Sb", "2c", 0, 0.5, 0.25], ["Sb", "8g", 0.1309, 0.2505, 0.6319]], "relaxed_in": "r²SCAN+rVV10", "before_relaxation": {"source": "a guess, made by putting other elements into another crystal's structure, and relaxing or resizing it with learned potentials", "space_group": "I-4", "cell": {"a": 9.974, "c": 9.964}, "sites": [["Sr", "8g", 0.0716, 0.3268, 0.9506], ["Sr", "8g", 0.0746, 0.1833, 0.3136], ["Au", "2a", 0, 0, 0], ["Sb", "2c", 0, 0.5, 0.25], ["Sb", "8g", 0.1317, 0.251, 0.6321]]}}, "values": {"formation_energy_eV_per_atom": -1.205, "energy_above_hull_meV_per_atom": 0, "cohesive_energy_eV_per_atom": 3.59, "band_gap_eV": 0.97, "gap_is_direct": false, "least_direct_gap_eV": 1.14, "density_g_per_cm3": 5.14, "volume_Å3_per_atom": 34.78, "magnetic_order": "none", "formation_energy_with_spin_orbit_eV_per_atom": -1.198, "band_gap_with_spin_orbit_eV": 0.68, "least_direct_gap_with_spin_orbit_eV": 0.85, "dimensions_of_bonding": 3, "is_polar": false, "nearest_neighbours_Å": {"Sr–Sb": 3.27, "Sr–Au": 3.36}, "neighbours": {"Sr1": "5 Sb at 3.30 to 3.57 Å, 1 Au at 3.36 Å and 3 Sr (1 at 3.70, 1 at 3.75 and 1 at 3.88 Å)", "Sr2": "5 Sb at 3.27 to 3.60 Å, 1 Au at 3.67 Å and 3 Sr (1 at 3.75, 1 at 3.88 and 1 at 3.91 Å)", "Au": "8 Sr (4 at 3.36 and 4 at 3.67 Å)", "Sb1": "8 Sr (4 at 3.30 and 4 at 3.50 Å)", "Sb2": "8 Sr at 3.27 to 3.60 Å"}, "lowest_mixture_of_other_formulas": [{"formula": "Sr3Sb2", "space_group": "Pnma", "share_of_atoms": 0.893, "formation_energy_eV_per_atom": -1.257, "structure_is_by_analogy": true}, {"formula": "SrAu2", "space_group": "Imma", "share_of_atoms": 0.107, "formation_energy_eV_per_atom": -0.754, "structure_is_from": "the Materials Project"}], "energy_above_that_mixture_meV_per_atom": -2}, "notes_on_the_results": {"notes": ["The relaxed crystal is itself among the listed phases, one built by analogy with a form of Sr₈AuAs₅.", "No moments survive from a start with parallel spins.", "The band gap is indirect, from a point near k = (0.25, 0, 0) to the zone-boundary point k = (0.5, 0, 0.5). The least direct gap lies at a point near k = (0.02, 0.47, 0.18). Here k is in the reciprocal axes of the conventional cell."], "on_the_method": {"known_error": "On compounds with a large volume per atom in our tests, it missed measured formation enthalpies by 0.06 eV per atom and volumes by 1.7% on average. Its competing phases and elements may have used any of our builds. Put on one zero, their energies agreed within 0.13 meV per atom in nine of ten, but about one magnetic run in fifty ended in another state."}}, "run_times": {"relaxation_and_ground_state": ["The learned potential PET-MAD, first guess at the structure, which DFT may not use (14 atoms): 15 s on 4 vCPUs (AMD EPYC).", "r²SCAN+rVV10 single point, 2 runs (14 atoms, 3×3×3 k-mesh): 11 s and 22 s (spin-polarised) on 4 vCPUs (AMD EPYC).", "r²SCAN+rVV10 single point (14 atoms, 96 k-points): 11 s on 16 vCPUs (AMD EPYC).", "r²SCAN+rVV10 relaxation (14 atoms, 3×3×3 k-mesh, 5 steps): 13 s on 16 vCPUs (AMD EPYC).", "r²SCAN+rVV10 single point with band energies, 3 runs (14 atoms, 4×4×4 k-mesh): from 11 s (bands at 15 k-points) to 17 s (bands at 43 k-points) on 16 vCPUs (AMD EPYC), summing to 43 s.", "r²SCAN+rVV10+SOC single point with band energies, 2 runs (14 atoms, 3×3×3 k-mesh): 21 s (with a search for the band edges over many further k-points) and 24 s (bands at 13 k-points) on 16 vCPUs (AMD EPYC).", "Together these used 33 vCPU-minutes."]}}